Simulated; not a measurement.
{"subject": "Diffusion of one Mo adatom on Au(111) under 1.5% of biaxial tension", "series": ["Adatoms on Au(111) under 1.5% of biaxial tension, in which the adatom changes", "Mo adatoms on Au(111), under strain, in which the biaxial strain changes"], "substrate": "The cell has Au₆₄ and one adatom, in 11.77 × 11.77 Å at 60°, and is 22.6 Å high. It was cut from the fcc crystal (a = 4.101 Å in r²SCAN+rVV10), with close-packed rows along x, and its lowest 32 atoms are held. The clean slab was relaxed in each semilocal method, also from one random shake, which found nothing lower by over 0.02 eV. No other reconstruction was tried, whatever the real face does.", "method": {"r²SCAN+rVV10": "Plane-wave PAW in the DFT code, with a cutoff of 450 eV (the middle of a smooth one), 3 × 3 k-points centred on Γ, Gaussian smearing of 0.15 eV extrapolated to zero, and a dipole correction. Spin is collinear, with a free moment. Each site and saddle is converged to 0.03 eV/Å on DFT's own forces, and each saddle's DFT curvature along its path is negative or nearly zero, unless a doubt says otherwise. Forces had an SCF tolerance of 1e-6 eV an atom, which is looser than the default. Each energy had the default, and the program's search for lower electronic states.", "PBEsol": "Converged in the same way at its own lattice constant (-0.4%), with a cutoff of 420 eV. Its points began at r²SCAN+rVV10's, and it had no search of its own for other sites or paths.", "RPBE": "Converged in the same way at its own lattice constant (+2.4%), with a cutoff of 420 eV. Its points began at r²SCAN+rVV10's, and it had no search of its own for other sites or paths.", "search": "The learned potential PET-MAD-S v1.6.0 and then PET-OMat-S v1.0.0, corrected to this case's 25 r²SCAN+rVV10 points, proposed the structures. From 6 unlike places it found 2 sites and traced 2 paths between sites, and 4 exchanges with one surface atom, of which DFT followed the lowest if it came within about 0.6 eV of the hops. Every energy here is DFT's, but which sites a saddle joins, and the stability of each point in other directions, rest on that corrected potential.", "left_out": "The energies have no zero-point or thermal part, and no spin–orbit coupling. The cell is neutral, and the surface has no defects but those named."}, "known_errors": ["No measurement on a strained, capped, alloyed or partly covered metal was compared. Against 87 measured barriers on flat faces, mostly of metals, r²SCAN+rVV10's median error is 26% (0.08 eV), more often too high than too low, which misses our mark of 20%. Between cases that share an adatom or a substrate and differ by over 0.1 eV, it has the right order in 169 of 186 pairs, with a mean error of 47% of the mean difference. The measurements have errors too, and those of different laboratories sometimes differ severalfold. On the 67 that all three have, the median errors are 25% in r²SCAN+rVV10, 26% in PBEsol and 19% in RPBE.", "Against 26 measured adsorption energies of metal atoms, nearly all on metals, r²SCAN+rVV10's median error is 26% (0.53 eV; always guessing the measured median gives 15%), and it binds too strongly in 21. That misses our mark of 10%.", "A harder search from other starts, begun on another potential, was made for 24 random cases of this sort. It changed none of 31 barriers by over 0.03 eV, and 2 more had a value in only one of the searches. Rearranged structures are only met by chance, and it met one over 0.1 eV below the usual search's lowest in 1 of those cases. In one its lowest site was 1.6 eV (20%) higher.", "In 15 random cases on flat metals, two more layers with a finer k-mesh and more vacuum changed barriers by a mean of 0.01 eV (2% of their mean size) and at most 0.03 eV, and adsorption energies by a mean of 0.04 eV (1% or less of their mean size) and at most 0.14 eV. In 1 case the larger cell gave no barrier. In one more the two cells' lowest sites were unlike structures, 2.8 eV apart.", "In 11 random cases on flat metals, a wider cell changed barriers by a mean of 0.01 eV (3% of their mean size) and at most 0.07 eV, and adsorption energies by a mean of 0.04 eV (1% of their mean size) and at most 0.11 eV. In one more the two cells' lowest sites were unlike structures, 1.1 eV apart."], "meanings": "An adsorption energy is from the clean slab and the free atom, and is negative where the atom binds. A barrier for hopping is the highest saddle on the lowest route that was found from the adatom's lowest site to a copy of it, less that site's energy. A structure counts as rearranged, and not as a site, if an atom of the slab has left its place, or if the adatom lies over 2 Å below where it would touch the slab from above (by covalent radii). In an exchange the adatom takes a surface atom's place, and that atom becomes the adatom. Its barrier also counts from the lowest site.", "energies_eV": {"barrier for hopping, in the easiest direction": {"r²SCAN+rVV10": 0.061, "PBEsol": 0.067, "RPBE": 0.05}, "barrier for exchange with a surface atom": {"r²SCAN+rVV10": 0.568, "PBEsol": 0.487, "RPBE": 0.236}, "adsorption energy": {"r²SCAN+rVV10": -2.605, "PBEsol": -2.991, "RPBE": -2.111}, "energy after an exchange, from the adatom's lowest site": {"r²SCAN+rVV10": -1.168}}, "agreement_between_methods": ["The barrier for hopping spans 0.017 eV among these 3 methods, or 29% of their mean size.", "The adsorption energy spans 0.880 eV among these 3 methods, or 34% of their mean size.", "Of the easiest hop and exchange, the easiest hop is lower in r²SCAN+rVV10, PBEsol and RPBE.", "They agree on the sign of each energy that more than one of them gives."], "rates_per_second": {"about": "At 25, 100, 250 and 400 °C, for crossing one copy of that saddle from the site that its barrier counts from, by transition-state theory with no tunnelling or recrossing. Every method takes r²SCAN+rVV10's prefactors, which treat the adatom alone, on a held slab, as a quantum harmonic oscillator. The prefactors haven't been checked against measurements, and an error of 0.1 eV in a barrier changes a rate 49-fold at 25 °C and 5.6-fold at 400 °C.", "hopping, in the easiest direction": {"prefactor": "1.9e12, 1.9e12, 1.9e12, 1.9e12 (from vibrations of 2.5, 2.5 and 4.0 THz at the site, and 3.3 and 4.0 THz across the saddle)", "note": "The barrier is under 3 kT from 25 °C in r²SCAN+rVV10, PBEsol and RPBE. The motion is then no longer by separate hops, and the rate is only a scale.", "r²SCAN+rVV10": "1.8e11, 2.9e11, 5.0e11, 6.7e11", "PBEsol": "1.4e11, 2.4e11, 4.3e11, 6.1e11", "RPBE": "2.7e11, 4.1e11, 6.3e11, 8.1e11", "fastest_over_slowest": "1.9, 1.7, 1.5, 1.3"}, "exchange with a surface atom": {"prefactor": "1.9e12, 1.9e12, 1.9e12, 1.9e12 (assumed to be that for hopping in the easiest direction, so these rates may be tenfold off or more)", "r²SCAN+rVV10": "4.8e2, 4.1e4, 6.5e6, 1.1e8", "PBEsol": "1.1e4, 5.1e5, 3.9e7, 4.3e8", "RPBE": "2.0e8, 1.2e9, 1.0e10, 3.3e10", "fastest_over_slowest": "4.1e5, 3.0e4, 1.6e3, 3.1e2"}}, "routes_in_r²SCAN+rVV10": {"barrier for hopping, in the easiest direction": "Routes of this height span the whole plane. On the corrected potential one of them has 2 moves, of 1.7 and 1.7 Å, and advances by (-2.9, 0.0) Å.", "barrier for exchange with a surface atom": "On the corrected potential the Au atom that is pushed out ends 3.3 Å from where the adatom was."}, "sites_and_saddles_in_r²SCAN+rVV10": {"lowest site": {"place": "an fcc hollow (above no atom of the second layer)", "nearest_neighbours_A": "3 Au at 2.71", "height_over_the_clean_slab's_outermost_atom_A": 1.99, "most_displaced_atom_of_the_slab": "Au, by 0.17 Å", "adatom's_Bader_charge_e": 0.7, "adatom's_Hirshfeld_moment_muB": 4.12, "cell's_moment_muB": 4.61, "change_in_the_work_function_eV": -0.68, "atoms_around_the_adatom_A": "Mo 0.00 0.00 0.00; Au 1.62 -0.93 -1.96; Au -1.62 -0.93 -1.96; Au 0.00 1.87 -1.96; Au 0.00 -3.38 -1.97; Au -2.93 1.69 -1.97; Au 2.93 1.69 -1.97"}, "saddle of the hop": {"energy_over_the_lowest_site_eV": 0.061, "place": "0.3 Å from a bridge", "nearest_neighbours_A": "2 Au at 2.66, 1 Au at 2.89", "height_over_the_clean_slab's_outermost_atom_A": 1.96, "most_displaced_atom_of_the_slab": "Au, by 0.27 Å", "adatom's_Bader_charge_e": 0.7, "adatom's_Hirshfeld_moment_muB": 4.13, "cell's_moment_muB": 4.62, "change_in_the_work_function_eV": -0.65, "adatom's_rough_share_of_the_motion_along_the_path": 0.8, "atoms_around_the_adatom_A": "Mo 0.00 0.00 0.00; Au -1.12 1.36 -1.99; Au 0.61 -1.65 -1.99; Au 1.93 1.12 -1.85; Au -2.31 -1.33 -1.85; Au 3.50 -1.41 -1.95; Au 0.53 3.74 -1.95; Au 0.49 0.28 -4.24"}, "saddle of the exchange": {"energy_over_the_lowest_site_eV": 0.568, "nearest_neighbours_A": "1 Au at 2.54, 2 Au at 2.62", "height_over_the_clean_slab's_outermost_atom_A": 1.5, "most_displaced_atom_of_the_slab": "Au, by 1.62 Å, with its neighbours 1 Mo at 2.54, 2 Au at 2.63 Å", "adatom's_Bader_charge_e": 0.87, "adatom's_Hirshfeld_moment_muB": 3.5, "cell's_moment_muB": 4.2, "change_in_the_work_function_eV": -0.24, "adatom's_rough_share_of_the_motion_along_the_path": 0.36, "atoms_around_the_adatom_A": "Mo 0.00 0.00 0.00; Au 0.00 -2.53 -0.26; Au -1.71 1.28 -1.51; Au 1.71 1.27 -1.52; Au -2.52 -1.40 -1.34; Au 2.53 -1.40 -1.34; Au 0.00 0.20 -3.69; Au 0.00 3.63 -1.49"}, "end of the exchange": {"energy_over_the_lowest_site_eV": -1.168, "nearest_neighbours_A": "1 Au at 2.64, 1 Au at 2.82, 2 Au at 2.86, 2 Au at 2.87, 2 Au at 2.93, 2 Au at 3.09", "height_over_the_clean_slab's_outermost_atom_A": -0.02, "most_displaced_atom_of_the_slab": "Au, by 2.59 Å, with its neighbours 1 Mo at 2.64, 2 Au at 2.72 Å", "place": "in the place of the atom that it pushed out", "adatom's_Bader_charge_e": 1.05, "adatom's_Hirshfeld_moment_muB": 2.74, "cell's_moment_muB": 3.46, "change_in_the_work_function_eV": -0.19, "atoms_around_the_adatom_A": "Mo 0.00 0.00 0.00; Au 0.00 -1.70 2.01; Au 0.00 1.63 -2.30; Au 1.46 -0.91 -2.28; Au -1.46 -0.91 -2.28; Au -1.46 2.47 0.06; Au 1.46 2.47 0.06; Au -2.92 -0.03 0.04; Au 2.93 -0.03 0.04; Au 1.59 -2.65 0.03; Au -1.59 -2.65 0.03; Au -2.94 1.64 -2.31; Au 2.94 1.64 -2.31; Au 0.00 -3.46 -2.28"}, "other site 1": {"energy_over_the_lowest_site_eV": 0.038, "place": "an hcp hollow (above an atom of the second layer)", "nearest_neighbours_A": "1 Au at 2.70, 2 Au at 2.71", "height_over_the_clean_slab's_outermost_atom_A": 1.97, "most_displaced_atom_of_the_slab": "Au, by 0.19 Å", "adatom's_Bader_charge_e": 0.7, "adatom's_Hirshfeld_moment_muB": 4.13, "cell's_moment_muB": 4.61, "change_in_the_work_function_eV": -0.65, "atoms_around_the_adatom_A": "Mo 0.00 0.00 0.00; Au -1.63 0.94 -1.94; Au 0.00 -1.88 -1.94; Au 1.63 0.94 -1.94; Au -2.93 -1.69 -1.94; Au 2.94 -1.69 -1.94; Au 0.00 3.39 -1.94"}}, "clean_surface": {"work_function_eV": {"r²SCAN+rVV10": 5.15, "PBEsol": 5.2, "RPBE": 4.91}, "top_layer's_d_band_centre_from_the_Fermi_level_eV": {"r²SCAN+rVV10": {"Au": -3.66}}}, "free_atom": {"moment_muB": {"r²SCAN+rVV10": 6.0, "PBEsol": 6.0, "RPBE": 6.0}}, "run_times": ["r²SCAN+rVV10 relaxation of a bulk metal in the DFT code (1 atoms): 8 s on 8 vCPUs (AMD EPYC).", "r²SCAN+rVV10 relaxation of a clean slab (64 atoms): 347 s on 16 vCPUs (AMD EPYC).", "search for sites and paths on the learned potential PET-MAD-S v1.6.0 (65 atoms): 242 s on 8 vCPUs (AMD EPYC).", "r²SCAN+rVV10 single points that steer the search in the DFT code, 8 runs (65 atoms): 84 to 289 s each on 16 vCPUs (AMD EPYC, AMD EPYC 9755, Intel Xeon, Intel Xeon 6975P-C).", "search for sites and paths on the learned potential PET-OMat-S v1.0.0, corrected to the DFT points so far, 5 runs (65 atoms): 91 to 280 s each on 8 vCPUs (AMD EPYC, Intel Xeon).", "r²SCAN+rVV10 points that settle a minimum, and its search for lower states, in the DFT code, 3 runs (65 atoms): 323 to 508 s each on 16 vCPUs (AMD EPYC, Intel Xeon).", "r²SCAN+rVV10 points that settle a saddle, and its search for lower states, in the DFT code, 3 runs (65 atoms): 548 to 1,355 s each on 16 vCPUs (AMD EPYC, Intel Xeon).", "r²SCAN+rVV10 single point of a clean slab, with the search for lower states, in the DFT code (64 atoms): 704 s on 16 vCPUs (Intel Xeon).", "r²SCAN+rVV10 states of a free atom in the DFT code (1 atoms): 25 s on 8 vCPUs (AMD EPYC).", "r²SCAN+rVV10 single points for the adatom's vibrations in the DFT code, 2 runs (65 atoms): 703 to 729 s each on 16 vCPUs (AMD EPYC 9755, Intel Xeon 6975P-C).", "PBEsol relaxation of a bulk metal in the DFT code (1 atoms): 7 s on 8 vCPUs (AMD EPYC).", "PBEsol relaxation of a clean slab, 2 runs (64 atoms): 46 to 258 s each on 16 vCPUs (AMD EPYC, Intel Xeon).", "PBEsol single point of a clean slab, with the search for lower states, in the DFT code (64 atoms): 450 s on 16 vCPUs (Intel Xeon).", "PBEsol states of a free atom in the DFT code (1 atoms): 10 s on 8 vCPUs (AMD EPYC).", "PBEsol points that settle a minimum, and its search for lower states, in the DFT code, 2 runs (65 atoms): 273 to 372 s each on 16 vCPUs (AMD EPYC, Intel Xeon).", "PBEsol points that settle a saddle, and its search for lower states, in the DFT code, 2 runs (65 atoms): 493 to 1,015 s each on 16 vCPUs (AMD EPYC, Intel Xeon).", "RPBE relaxation of a bulk metal in the DFT code (1 atoms): 7 s on 8 vCPUs (AMD EPYC).", "RPBE relaxation of a clean slab, 2 runs (64 atoms): 29 to 276 s each on 16 vCPUs (AMD EPYC).", "RPBE single point of a clean slab, with the search for lower states, in the DFT code (64 atoms): 349 s on 16 vCPUs (AMD EPYC).", "RPBE states of a free atom in the DFT code (1 atoms): 9 s on 8 vCPUs (AMD EPYC).", "RPBE points that settle a minimum, and its search for lower states, in the DFT code, 2 runs (65 atoms): 902 to 914 s each on 16 vCPUs (Intel Xeon).", "RPBE points that settle a saddle, and its search for lower states, in the DFT code, 2 runs (65 atoms): 717 to 1,534 s each on 16 vCPUs (Intel Xeon)."]}